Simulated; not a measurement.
{"film": "amorphous In–Ga oxide (In:Ga = 2:1)", "defect": "one added H", "method": "Plane-wave PAW DFT in VASP 6.6.1, with the potentials In_d, Ga_d_GW, Zn, O and H, at 450 eV, in a periodic amorphous cell of about 72 metal atoms, made self-consistent at the one k-point (¼, ¼, ¼). Each run begins with a rough one in PBEsol, which in a charged cell gives a BRMIX warning, as it starts from neutral atoms. Every run is a single point at a structure that r²SCAN relaxed in our DFT code, in a cell that a learned potential had quenched. A defect's structure is a minimum from a search about one site. It needn't be the lowest there, nor its charge the stable one. The cell has one defect for about 100 O, and a uniform background cancels any charge. Its O are matched to the perfect film's by the least movement, which also names any vacant site, and a distance from the defect is from the nearest of that site and its H. r²SCAN and LAK are meta-GGAs, and HSE06 is a screened hybrid. A shift is a core electron's binding energy, as XPS sees it, less its element's mean in the perfect cell. An initial-state shift has no hole, and is that of the depth of r²SCAN's 1s level, for the metals too. A shift with the hole comes from the cost in total energy of taking an electron from one atom's O 1s, In 3d, Ga 2p or Zn 2p shell and out of the cell, while the valence electrons relax, without spin, and the atoms and the other core electrons are held. That cost less the 1s level's depth is set against its mean over eight O, or two atoms of that metal, drawn at random from the perfect cell, and the difference is added to the initial-state shift. A defect's cell is aligned with the perfect one on the levels of the half of the atoms that lie furthest from the defect. The atoms described are any hydroxyl's O, the nearest metal to any H on metal and, where electrons are trapped, the nearby metal or pair of metals whose spheres gain most s electrons in r²SCAN. Beside an H, those must also match the metals that hold the electrons in our DFT code. If that leaves no O or no metal, the most changed one is added, which is that within 4 Å whose 1s level the defect moves most, up or down. In, Ga and Zn count as bonded to O within 2.65, 2.35 and 2.5 Å, and to H within 2.45, 2.2 and 2.25, and H to O within 1.3.", "film's_making": "The film is modelled by 8 cubic, periodic and stoichiometric cells of 180 atoms, with no surface and no hydrogen of their own. A learned potential cooled each from a melt, at 10 K/ps from 1,900 to 700 K, at no pressure. r²SCAN relaxed the cells to zero pressure, though a cube keeps a shear stress of about 1 GPa, and aged them: it put a vacancy (neutral, and +2) or a proton at each O, or a hydride beside each metal atom, relaxed, undid that and relaxed again, and kept any form that was over 0.04 eV lower with no O–O or metal–metal bond. A wider search can still find lower ones. A sputtered or ALD film isn't made so, and its structure may differ.", "known_errors": "An initial-state shift can have the wrong sign beside a defect: in our first 450 or so defects, r²SCAN's hole added 0.4 to 1.0 eV at a hydroxyl, and took 0.3 to 1.0 eV from a metal with trapped electrons, 0.2 ± 0.1 from a hydride's metal and 0.1 ± 0.2 from an O beside a vacancy. Beside a charged defect that was alone, with no free carriers, the shifts would be roughly 0.2 eV higher for each positive charge and lower for each negative one, which can be 100% of them, and that isn't added. The few drawn atoms leave the zero of the shifts with a hole unsure by about 0.04 eV, or 8% of a shift of 0.5 eV. In five defects' cells, a cutoff of 600 eV or four k-points moved r²SCAN's shifts by at most 0.01 eV, or 2% of their mean size. Between gases, such shifts were within about 5% of those of PySCF with all electrons, though each metal had only two or three gases. No larger cell was tried, and no second code has repeated a film.", "lab_check": "Against hydroxyls' measured O 1s shifts in eight crystalline hydroxides and oxyhydroxides, r²SCAN's were 14% (0.16 eV) off on average, mostly too small, which passes our bar of 25%. LAK's and HSE06's were 12% off. In amorphous InGaZnO₄, ZnGa₂O₄ and ZnAl₂O₄, seven separations of O 1s from a metal's line, less the same in that metal's own oxide, were 92% (0.23 eV) off in r²SCAN, which misses that bar, though the sources themselves scatter by 0.1 to 0.3 eV. The shifts of metal–metal bonds in GaSe and InSe had the right sign and were 33% too small, but are too few for a test. No shift at a vacancy or a hydride was checked.", "series": "XPS shifts: added H atoms in amorphous In–Ga oxide (In:Ga = 2:1)", "cell": {"name": "cell 2, site 149", "atoms_with_no_defect": "In48 Ga24 O108", "side_Å": 13.15, "film's_density_g/cm³": 6.44}, "charge": "−1", "hydrogen_is": "a hydroxyl", "atoms_within_4_Å_of_the_defect_or_described_below,_by_their_numbers_in_this_cell,_xyz_in_Å": "H 180: 0.00 0.00 0.00; O 96: -0.47 -0.60 -0.65; O 137: 0.30 0.90 1.32; In 18: -1.86 -1.11 0.99; In 24: -1.60 0.82 -1.85; O 98: -0.20 2.36 -1.21; In 0: 1.72 2.03 0.32; O 145: -0.12 -1.77 2.02; In 20: 1.13 -1.17 -2.25; O 168: 2.44 0.50 -1.53; Ga 56: -1.13 1.54 2.38; O 149: 1.97 -2.28 -0.53; In 44: 1.39 -0.46 2.70; O 155: -3.14 0.35 -0.43; O 77: 0.19 0.49 -3.21; O 108: 2.96 0.38 1.30; O 127: -2.12 2.38 0.95; In 34: 0.67 -3.42 0.85; O 147: -2.78 0.37 2.28; In 5: 3.62 -0.88 -0.32; O 152: -0.33 0.50 3.78; O 134: -3.05 -2.43 -0.28; O 80: -0.44 -2.48 -3.00; In 42: -1.35 -3.66 -1.31", "about_this_form": ["Its H is bonded as at charge +1, and metals nearby trap the two further electrons. Except in Ga-rich films with no In, such forms nearly always lie over their site's form at +1 in HSE06, even with the Fermi level at the conduction edge."], "atoms": [{"line": "O 1s of atom 96", "is": "a hydroxyl's O", "neighbours_(and_how_many_O_each_metal_has)": "In at 2.17 Å (6 O), In at 2.21 Å (6 O), In at 2.34 Å (6 O); H at 1.007 Å", "from_the_defect_Å": 1.01, "in_the_perfect_film": "In at 2.05 Å (6 O), In at 2.08 Å (6 O), In at 2.10 Å (6 O)", "moved_from_there_Å": 0.25, "initial-state_shift_in_r²SCAN_eV": 0.86, "of_which_the_change_from_the_perfect_film_eV": 1.67, "shift_with_the_hole_eV": {"r²SCAN": 1.32, "LAK": 1.43, "HSE06": 1.31}}, {"line": "In 3d of atom 34", "is": "a metal with a share of the trapped electrons", "neighbours": "O at 2.17, 2.19, 2.22 and 2.29 Å; nearest metal In at 2.97 Å", "from_the_defect_Å": 3.59, "in_the_perfect_film": "O at 2.11, 2.12, 2.14, 2.17, 2.23 and 2.32 Å; nearest metal In at 3.01 Å", "moved_from_there_Å": 0.53, "s_electrons_gained_in_r²SCAN": 0.13, "initial-state_shift_in_r²SCAN_eV": 0.37, "of_which_the_change_from_the_perfect_film_eV": 0.58, "shift_with_the_hole_eV": {"r²SCAN": -0.34, "LAK": -0.35, "HSE06": -0.39}}, {"line": "In 3d of atom 42", "is": "a metal with a share of the trapped electrons", "neighbours": "O at 2.19, 2.25, 2.27, 2.31 and 2.34 Å; nearest metal In at 2.97 Å", "from_the_defect_Å": 4.12, "in_the_perfect_film": "O at 2.08, 2.20, 2.21, 2.21, 2.27 and 2.29 Å; nearest metal Ga at 3.03 Å", "moved_from_there_Å": 0.39, "s_electrons_gained_in_r²SCAN": 0.1, "initial-state_shift_in_r²SCAN_eV": 0.48, "of_which_the_change_from_the_perfect_film_eV": 0.36, "shift_with_the_hole_eV": {"r²SCAN": -0.2, "LAK": -0.19, "HSE06": -0.26}}], "other_atoms_within_4_Å": {"columns": "the atom (and its neighbours), its distance from the defect in Å, its initial-state shift in r²SCAN, and the change in that from the perfect film, in eV", "rows": ["O 137 (In2Ga) 1.62 -0.14 0.44", "In 18 (6 O) 2.38 0.63 0.48", "In 24 (6 O) 2.58 0.48 0.50", "O 98 (In4) 2.66 0.23 0.27", "In 0 (7 O) 2.68 -0.02 0.30", "O 145 (In3Ga) 2.69 0.04 0.04", "In 20 (6 O) 2.78 0.26 0.49", "O 168 (In4, was In5) 2.92 -0.04 -0.02", "Ga 56 (5 O) 3.05 -0.10 0.24", "O 149 (In4) 3.06 -0.10 0.19", "In 44 (6 O) 3.07 -0.04 -0.06", "O 155 (In2Ga2) 3.19 0.30 0.41", "O 77 (In4) 3.25 0.09 0.30", "O 108 (In4) 3.26 -0.12 0.09", "O 127 (InGa2) 3.33 -0.60 0.14", "O 147 (In2Ga2) 3.62 0.50 0.13", "In 5 (6 O) 3.73 0.17 0.11", "O 152 (InGa2, was In2Ga2) 3.82 -0.47 0.03", "O 134 (In3Ga) 3.91 0.85 0.18", "O 80 (In3Ga) 3.92 0.04 -0.04"]}, "initial-state_shifts_in_r²SCAN_of_the_cell's_107_O_other_than_a_hydroxyl's": {"mean_change_from_the_perfect_film_of_the_13_within_4_Å_eV": 0.17, "greatest_eV": {"here": 0.88, "at_the_same_sites_in_the_perfect_film": 0.73}, "number_over_+0.8_eV": {"here": 2, "at_the_same_sites_in_the_perfect_film": 0}}, "rough_addition_to_the_shifts_beside_the_defect_if_it_were_alone,_with_no_background_or_free_carriers,_as_a_point_charge_in_the_film's_calculated_static_permittivity_eV": -0.18, "mean_seconds_for_one_hole_on_16_vCPUs,_with_the_last_two_starting_from_r²SCAN's_orbitals": {"the start in PBEsol": 257, "r²SCAN": 392, "LAK": 491, "HSE06": 2404}, "run_times": ["r²SCAN ground state, with core levels and field gradients, in VASP, 2 runs (180 to 181 atoms): 943 to 957 s each on 16 vCPUs (AMD EPYC, Intel Xeon).", "single points with a core hole in r²SCAN, then LAK, then HSE06, in VASP, 3 runs (181 atoms): 3,003 to 4,220 s each on 16 vCPUs (AMD EPYC, Intel Xeon).", "LAK ground state, with core levels and field gradients, in VASP (181 atoms): 562 s on 16 vCPUs (AMD EPYC).", "HSE06 ground state, with core levels and field gradients, in VASP (181 atoms): 4,459 s on 16 vCPUs (AMD EPYC)."]}